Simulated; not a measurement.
{"formula": "Tl5Br4F", "space_group": "I4/mmm", "property": "spin–orbit splittings at the band edges", "method": {"name": "r²SCAN with spin–orbit coupling", "program": "dft", "known_error": "In our tests on 11 semiconductors with no atom heavier than tellurium, r²SCAN's split-off energies were typically 5% under the measured ones (in Carrier and Wei, arXiv:cond-mat/0403409), while its gaps are usually too narrow, and its spin splittings have had only one test against measurement (Sakano et al., arXiv:1205.3005)."}, "notes": ["The bands, and so the gap, were made self-consistent with spin–orbit coupling, with no atom moved.", "The crystal has an inversion, which with time reversal keeps every level twofold, so no band's spins are split.", "Coordinates of k are in the reciprocal axes of the conventional cell.", "The remaining notes are on the crystal's structure and ground state.", "Without spin–orbit coupling, the gap in r²SCAN+rVV10 of a halide of Tl or Pb is typically about 10% too narrow.", "With spin–orbit coupling a gap in r²SCAN+rVV10 is usually too narrow, so it needn't be nearer the real one than the gap without."], "values": {"r²SCAN_gap_without_the_coupling_eV": 2.02, "r²SCAN_gap_with_the_coupling_eV": 1.81, "valence_top_at": "zone-boundary point k = (0.5, 0, 0.5)", "conduction_bottom_at": "zone-boundary point k = (0.5, 0, 0.5)", "valence_spin_splitting_meV": 0, "valence_spin_splitting_coefficient_α_eV_Å": 0, "conduction_spin_splitting_meV": 0, "conduction_spin_splitting_coefficient_α_eV_Å": 0}, "structure": {"cell": {"a": 4.527, "c": 31.713}, "sites": [["Tl", "2a", 0, 0, 0], ["Tl", "4e", 0, 0, 0.2037], ["Tl", "4e", 0, 0, 0.4165], ["Br", "4e", 0, 0, 0.1015], ["Br", "4e", 0, 0, 0.3122], ["F", "2b", 0, 0, 0.5]], "relaxed_in": "r²SCAN+rVV10", "starting_structure": "a calculated one from the Alexandria database"}, "ground_state": {"method": "r²SCAN+rVV10", "program": "dft", "energy_above_hull_meV_per_atom": 91, "magnetic_order": "none"}, "notes_on_the_results": {"notes": ["Without the coupling, the valence edge at the zone-boundary point k = (0.5, 0, 0.5) has three levels within 204 meV. With it, the second pair of levels there lies 172 meV lower than the first, and the third 212 meV lower. The closest fit to one threefold level has a split-off energy of 17 meV. That doesn't count as a value, since the fit misses one of the levels by 5.2 meV.", "Without the coupling, the conduction edge isn't a threefold level that lies clear of the other bands, so it gets no split-off energy."]}, "run_times": {"this_property": ["r²SCAN single point, 2 runs (10 atoms): 6 s (25 k-points) and 15 s (128 k-points) on 4 vCPUs (Intel Xeon).", "r²SCAN single point with band energies, 2 runs (10 atoms, 25 k-points): 13 s (bands at 25 k-points) and 19 s (bands at 50 k-points) on 4 vCPUs (Intel Xeon).", "r²SCAN+SOC single point with band energies (10 atoms, 25 k-points, with a search for the band edges over many further k-points): 13 s on 16 vCPUs (Intel Xeon).", "Together these used 7.0 vCPU-minutes."]}}